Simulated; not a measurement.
{"formula": "KOsH2Br8", "space_group": "P-1", "property": "relaxed structure and formation energy", "method": {"name": "r²SCAN+rVV10", "program": "dft", "known_error": "On layered crystals in our tests, it missed measured formation enthalpies by 0.08 eV per atom and volumes by 1.9% on average. Its competing phases and elements may have used any of our builds. Put on one zero, their energies agreed within 0.13 meV per atom in nine of ten, but about one magnetic run in fifty ended in another state."}, "notes": ["The values with spin–orbit coupling rest on a further run, with no atom moved and the spins started along c. All the others leave it out.", "The hull is built from a list of measured and predicted phases of these elements, in the same method. Most of those were relaxed by a learned potential and then loosely by DFT, which in a few left the potential's cell as it was.", "In our tests the cohesive energies of 22 transition metals missed by 0.4 eV per atom on average, and a compound carries its elements' errors in proportion.", "A label such as Br1 counts that element's sites, in the structure's order.", "The formation energy is relative to bcc K, hcp Os, H₂ molecules and solid Br₂.", "Our list of phases has no other structure of this formula, so none was compared.", "Its gap is called direct or indirect in the zone of the magnetic cell, which is twice as large as the crystal's primitive cell and folds its bands.", "Without a U, the gap in r²SCAN+rVV10 of a compound with moments on an open d shell can be several times too narrow.", "With spin–orbit coupling a gap in r²SCAN+rVV10 is usually too narrow, so it needn't be nearer the real one than the gap without.", "The magnetic orders were compared without spin–orbit coupling, which is strong on Os, and can change which is lowest.", "r²SCAN+rVV10 can choose the wrong magnetic order, or give one to a crystal that really has none."], "structure": {"cell": {"a": 6.381, "b": 6.465, "c": 8.943, "alpha": 75.04, "beta": 81.82, "gamma": 78.23}, "sites": [["K", "1a", 0, 0, 0], ["Os", "1b", 0, 0, 0.5], ["H", "2i", 0.4332, 0.7236, 0.2764], ["Br", "2i", 0.1392, 0.2274, 0.2526], ["Br", "2i", 0.0988, 0.2433, 0.6387], ["Br", "2i", 0.3573, 0.7693, 0.5259], ["Br", "2i", 0.4864, 0.6984, 0.1171]], "relaxed_in": "r²SCAN+rVV10", "before_relaxation": {"source": "a calculated one from the Alexandria database", "space_group": "P-1", "cell": {"a": 6.978, "b": 7.194, "c": 9.178, "alpha": 74.02, "beta": 82.9, "gamma": 77.05}, "sites": [["K", "1a", 0, 0, 0], ["Os", "1b", 0, 0, 0.5], ["H", "2i", 0.3976, 0.7425, 0.2685], ["Br", "2i", 0.0872, 0.2249, 0.2533], ["Br", "2i", 0.1107, 0.211, 0.6326], ["Br", "2i", 0.3397, 0.7957, 0.5002], ["Br", "2i", 0.4438, 0.7084, 0.1151]]}}, "values": {"formation_energy_eV_per_atom": -0.52, "energy_above_hull_meV_per_atom": 21, "cohesive_energy_eV_per_atom": 2.69, "band_gap_eV": 0.87, "gap_is_direct": false, "least_direct_gap_eV": 0.91, "density_g_per_cm3": 4.16, "volume_Å3_per_atom": 28.95, "magnetic_order": "antiferromagnetic", "kind_of_order_is_decided_in_this_method": true, "net_moment_μB_per_formula_unit": 0.0, "formation_energy_with_spin_orbit_eV_per_atom": -0.52, "band_gap_with_spin_orbit_eV": 0.7, "dimensions_of_bonding": 2, "is_polar": false, "nearest_neighbours_Å": {"H–Br": 1.46, "Os–Br": 2.46, "K–Br": 3.24}, "neighbours": {"K": "8 Br (6 at 3.24 to 3.45 and 2 at 4.03 Å)", "Os": "6 Br (4 at 2.46 and 2 at 2.48 Å) [OsBr₆ octahedron]", "H": "1 Br at 1.46 Å, facing 1 Br at 2.30 Å (Br–H···Br 178°)", "Br1 and Br2": "1 Os at 2.46 to 2.48 Å and 1 K at 3.24 to 3.30 Å", "Br3": "1 H at 2.30 Å (bonded to another atom) and 1 Os at 2.46 Å", "Br4": "1 H at 1.46 Å and 2 K at 3.45 and 4.03 Å (K–Br–K 117°)"}, "lowest_mixture_of_other_formulas": [{"formula": "KOsBr6", "space_group": "C2/c", "share_of_atoms": 0.667, "formation_energy_eV_per_atom": -0.679, "structure_is_from": "Alexandria"}, {"formula": "HBr", "space_group": "Cmc2_1", "share_of_atoms": 0.333, "formation_energy_eV_per_atom": -0.264, "structure_is_from": "the Materials Project"}], "energy_above_that_mixture_meV_per_atom": 21}, "notes_on_the_results": {"notes": ["DFT reaches this structure both by itself and after a learned potential has taken the relaxation's first steps. No distortion of lower symmetry was looked for, except any that an order of spins or orbitals brings, so the crystal may be unstable against one.", "The strongest bonds, judged by their lengths, form layers, and the shortest contact between those is H–Br at 3.33 Å. Between atoms other than H it is Br–Br at 3.67 Å."]}, "run_times": {"relaxation_and_ground_state": ["The learned potential PET-MAD, first guess at the structure, which DFT may not use (12 atoms): 15 s on 4 vCPUs (AMD EPYC).", "r²SCAN+rVV10 single point, 24 runs: from 4 s (12 atoms, 32 k-points, spin-polarised) to 23 s (24 atoms, 36 k-points, spin-polarised, light settings) on 16 vCPUs, summing to 5.1 min.", "r²SCAN+rVV10 relaxation, 5 runs (spin-polarised): from 10 s (12 atoms, 32 k-points, 2 steps) to 50 s (24 atoms, 60 k-points, 6 steps) on 16 vCPUs (Intel Xeon), summing to 2.4 min.", "r²SCAN+rVV10 single point with band energies, 4 runs (24 atoms, spin-polarised): from 17 s (18 k-points, bands at 11 k-points) to 95 s (60 k-points, bands at 52 k-points) on 16 vCPUs, summing to 3.0 min.", "r²SCAN+rVV10+SOC single point with band energies, 2 runs (24 atoms, 18 k-points): 25 s (with a search for the band edges over many further k-points) and 32 s (bands at 11 k-points) on 16 vCPUs (AMD EPYC).", "Together these used 3.1 vCPU-hours."]}}